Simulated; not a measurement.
{"series": "O K edges: added H atoms in amorphous In–Zn oxide (In:Zn = 1:2)", "what_changes": "the site", "about": "These values are gathered from the members' own records, and the series may have further members that aren't given here. A pair of members is compared in the methods that have both. The methods disagree on it if two put it in opposite orders, each by more than any stated margin, and it's otherwise too close to tell if one is within that margin. Signs are counted likewise. A percentage is null where the mean size is within the margin. Agreement between methods doesn't show that they're right.", "quantities": [{"quantity": "the edge of a hydroxyl's O at charge +1, in eV", "methods_and_checks": ["Plane-wave PAW DFT in VASP 6.6.1, with the potentials In_d, Ga_d_GW, Zn, O and H, at 450 eV, in a periodic amorphous cell of about 72 metal atoms, made self-consistent at the one k-point (¼, ¼, ¼). Each run begins with a rough one in PBEsol, which in a charged cell gives a BRMIX warning, as it starts from neutral atoms. Every run is a single point at a structure that r²SCAN relaxed in our DFT code, in a cell that a learned potential had quenched. A defect's structure is a minimum from a search about one site. It needn't be the lowest there, nor its charge the stable one. The cell has one defect for about 100 O, and a uniform background cancels any charge. Its O are matched to the perfect film's by the least movement, which also names any vacant site, and a distance from the defect is from the nearest of that site and its H. The O K edge is the absorption of X-rays by one O's 1s electron, in the dipole approximation, as the mean of three polarisations. The cell is made self-consistent, without spin, with a whole 1s electron or half of one taken from that O and from the cell, in the meta-GGA r²SCAN or LAK. With that density held, the empty levels are found at four special k-points. A line's energy is its level, plus the cost in total energy of the whole hole in the same functional, plus one constant for each method, which puts crystalline ZnO's highest peak at 537.6 eV, the median of seven published spectra, which span 1.1 eV. Lines are Gaussians, 1 eV wide at half height, and there are no vibrations or excitations of a second electron. Everything is for 528 to 548 eV. The edge is where the cross-section first reaches 0.25 Mb, the mean energy is weighted by it, and a peak is a maximum that stands out by 3% of the highest. An initial-state shift is the depth of r²SCAN's 1s level with no hole, less the mean in the perfect cell. For that, the levels of the half of the atoms that lie furthest from the defect are aligned with the perfect cell's. The O is the hydroxyl's, or at a vacancy the one within 4 Å whose level the vacancy changes most, up or down. It's compared with the O at the same site of the perfect film. A film's spectrum would be the mean over all its O. The initial-state shifts aren't corrected for the charged defect's periodic images or background. In, Ga and Zn count as bonded to O within 2.65, 2.35 and 2.5 Å, and to H within 2.45, 2.2 and 2.25, and H to O within 1.3. At three sites in r²SCAN with a whole hole, a 3×3×3 mesh in place of the four k-points changed the cross-section by 1% on average, and moved the edge and peaks by at most 0.1 eV, though a faint peak can come or go. No larger cell was tried, and no second code has repeated a spectrum. Six measured peaks of crystalline β-Ga₂O₃, In₂O₃ and Mg(OH)₂ were compared with our nearest ones. On the scale that we had fixed beforehand, from the highest peaks of ZnO and MgO, r²SCAN's with a whole hole were 1.0 eV off on average, or 30% of the peaks' spacing, which misses our bar of 15%. That matched different peaks of MgO, so after seeing the spectra we set the scale here on ZnO alone. On it the miss is 0.5 eV (15%) with a whole hole in either functional, which is no fresh test. Half a hole does as well on the oxides, but gives no separate first peak in the hydroxide. The heights weren't checked, and we found no measured spectrum of a film like these or of a defect."], "members": [{"r²SCAN, whole hole": 533.84, "r²SCAN, half a hole": 533.95, "LAK, whole hole": 533.94}, {"member": "cell 1, site 143, O 141 (In2)", "r²SCAN, whole hole": 533.16, "r²SCAN, half a hole": 533.28, "LAK, whole hole": 533.25}, {"member": "cell 1, site 154, O 154 (In2Zn)", "r²SCAN, whole hole": 533.26, "r²SCAN, half a hole": 533.77, "LAK, whole hole": 533.11}, {"member": "cell 1, site 98, O 74 (InZn3)", "note": "Its form lies over another that a wider search found at its site.", "r²SCAN, whole hole": 533.52, "r²SCAN, half a hole": 533.71, "LAK, whole hole": 533.51}, {"member": "cell 2, site 138, O 106 (Zn3)", "note": "Its form relaxes to another structure in HSE06.", "r²SCAN, whole hole": 533.47, "r²SCAN, half a hole": 533.58, "LAK, whole hole": 533.44}, {"member": "cell 2, site 94, O 99 (InZn2)", "note": "Its form leaves a lasting rearrangement of the film.", "r²SCAN, whole hole": 533.59, "r²SCAN, half a hole": 533.68, "LAK, whole hole": 533.65}, {"member": "cell 2, site 96, O 105 (In2Zn)", "note": "Its form lies over another that a wider search found at its site.", "r²SCAN, whole hole": 533.11, "r²SCAN, half a hole": 532.99, "LAK, whole hole": 533.16}, {"member": "cell 3, site 136, O 74 (InZn2)", "r²SCAN, whole hole": 533.69, "r²SCAN, half a hole": 533.92, "LAK, whole hole": 533.73}, {"member": "cell 3, site 138, O 151 (Zn3)", "r²SCAN, whole hole": 533.69, "r²SCAN, half a hole": 534.15, "LAK, whole hole": 533.57}, {"member": "cell 3, site 80, O 105 (Zn3)", "r²SCAN, whole hole": 533.6, "r²SCAN, half a hole": 533.76, "LAK, whole hole": 533.65}, {"member": "cell 3, site 97, O 120 (InZn2)", "note": "Its form lies over another that a wider search found at its site.", "r²SCAN, whole hole": 533.03, "LAK, whole hole": 533.06}, {"member": "cell 4, site 102, O 107 (InZn2)", "r²SCAN, whole hole": 533.69, "r²SCAN, half a hole": 533.89, "LAK, whole hole": 533.7}, {"member": "cell 4, site 141, O 89 (In2)", "r²SCAN, whole hole": 532.8, "r²SCAN, half a hole": 532.65, "LAK, whole hole": 532.93}, {"member": "cell 4, site 146, O 154 (InZn2)", "r²SCAN, whole hole": 533.38, "r²SCAN, half a hole": 533.34, "LAK, whole hole": 533.46}, {"member": "cell 4, site 88, O 132 (In2Zn)", "r²SCAN, half a hole": 533.27, "LAK, whole hole": 533.23}, {"member": "cell 5, site 111, O 111 (InZn2)", "note": "Its form leaves a lasting rearrangement of the film.", "r²SCAN, whole hole": 533.43, "r²SCAN, half a hole": 533.47, "LAK, whole hole": 533.49}, {"member": "cell 5, site 127, O 91 (InZn2)", "note": "Its form lies over another that a wider search found at its site.", "r²SCAN, whole hole": 533.22, "r²SCAN, half a hole": 533.61, "LAK, whole hole": 533.18}, {"member": "cell 5, site 74, O 139 (In2Zn)", "r²SCAN, whole hole": 533.49, "r²SCAN, half a hole": 533.39, "LAK, whole hole": 533.59}, {"member": "cell 6, site 117, O 110 (In2)", "r²SCAN, whole hole": 533.08, "r²SCAN, half a hole": 533.01, "LAK, whole hole": 533.22}, {"member": "cell 6, site 130, O 130 (Zn3)", "r²SCAN, whole hole": 533.73, "r²SCAN, half a hole": 533.83, "LAK, whole hole": 533.67}, {"member": "cell 6, site 135, O 78 (Zn3)", "r²SCAN, whole hole": 533.47, "r²SCAN, half a hole": 533.47, "LAK, whole hole": 533.41}, {"member": "cell 6, site 146, O 93 (In3)", "note": "Its form leaves a lasting rearrangement of the film.", "r²SCAN, half a hole": 533.08, "LAK, whole hole": 533.27}, {"member": "cell 7, site 103, O 88 (InZn)", "note": "Its form leaves a lasting rearrangement of the film.", "r²SCAN, whole hole": 532.73, "r²SCAN, half a hole": 532.62, "LAK, whole hole": 532.78}, {"member": "cell 7, site 108, O 150 (Zn3)", "r²SCAN, whole hole": 533.68, "r²SCAN, half a hole": 533.67, "LAK, whole hole": 533.73}, {"member": "cell 7, site 140, O 79 (InZn2)", "note": "Its form leaves a lasting rearrangement of the film.", "r²SCAN, whole hole": 533.14, "LAK, whole hole": 533.12}]}, {"quantity": "the mean energy of a hydroxyl's O at charge +1, in eV", "methods_and_checks": ["Plane-wave PAW DFT in VASP 6.6.1, with the potentials In_d, Ga_d_GW, Zn, O and H, at 450 eV, in a periodic amorphous cell of about 72 metal atoms, made self-consistent at the one k-point (¼, ¼, ¼). Each run begins with a rough one in PBEsol, which in a charged cell gives a BRMIX warning, as it starts from neutral atoms. Every run is a single point at a structure that r²SCAN relaxed in our DFT code, in a cell that a learned potential had quenched. A defect's structure is a minimum from a search about one site. It needn't be the lowest there, nor its charge the stable one. The cell has one defect for about 100 O, and a uniform background cancels any charge. Its O are matched to the perfect film's by the least movement, which also names any vacant site, and a distance from the defect is from the nearest of that site and its H. The O K edge is the absorption of X-rays by one O's 1s electron, in the dipole approximation, as the mean of three polarisations. The cell is made self-consistent, without spin, with a whole 1s electron or half of one taken from that O and from the cell, in the meta-GGA r²SCAN or LAK. With that density held, the empty levels are found at four special k-points. A line's energy is its level, plus the cost in total energy of the whole hole in the same functional, plus one constant for each method, which puts crystalline ZnO's highest peak at 537.6 eV, the median of seven published spectra, which span 1.1 eV. Lines are Gaussians, 1 eV wide at half height, and there are no vibrations or excitations of a second electron. Everything is for 528 to 548 eV. The edge is where the cross-section first reaches 0.25 Mb, the mean energy is weighted by it, and a peak is a maximum that stands out by 3% of the highest. An initial-state shift is the depth of r²SCAN's 1s level with no hole, less the mean in the perfect cell. For that, the levels of the half of the atoms that lie furthest from the defect are aligned with the perfect cell's. The O is the hydroxyl's, or at a vacancy the one within 4 Å whose level the vacancy changes most, up or down. It's compared with the O at the same site of the perfect film. A film's spectrum would be the mean over all its O. The initial-state shifts aren't corrected for the charged defect's periodic images or background. In, Ga and Zn count as bonded to O within 2.65, 2.35 and 2.5 Å, and to H within 2.45, 2.2 and 2.25, and H to O within 1.3. At three sites in r²SCAN with a whole hole, a 3×3×3 mesh in place of the four k-points changed the cross-section by 1% on average, and moved the edge and peaks by at most 0.1 eV, though a faint peak can come or go. No larger cell was tried, and no second code has repeated a spectrum. Six measured peaks of crystalline β-Ga₂O₃, In₂O₃ and Mg(OH)₂ were compared with our nearest ones. On the scale that we had fixed beforehand, from the highest peaks of ZnO and MgO, r²SCAN's with a whole hole were 1.0 eV off on average, or 30% of the peaks' spacing, which misses our bar of 15%. That matched different peaks of MgO, so after seeing the spectra we set the scale here on ZnO alone. On it the miss is 0.5 eV (15%) with a whole hole in either functional, which is no fresh test. Half a hole does as well on the oxides, but gives no separate first peak in the hydroxide. The heights weren't checked, and we found no measured spectrum of a film like these or of a defect."], "members": [{"r²SCAN, whole hole": 539.52, "r²SCAN, half a hole": 540.22, "LAK, whole hole": 539.54}, {"member": "cell 1, site 143, O 141 (In2)", "r²SCAN, whole hole": 539.08, "r²SCAN, half a hole": 539.72, "LAK, whole hole": 539.07}, {"member": "cell 1, site 154, O 154 (In2Zn)", "r²SCAN, whole hole": 539.42, "r²SCAN, half a hole": 540.1, "LAK, whole hole": 539.36}, {"member": "cell 1, site 98, O 74 (InZn3)", "note": "Its form lies over another that a wider search found at its site.", "r²SCAN, whole hole": 539.12, "r²SCAN, half a hole": 539.81, "LAK, whole hole": 539.1}, {"member": "cell 2, site 138, O 106 (Zn3)", "note": "Its form relaxes to another structure in HSE06.", "r²SCAN, whole hole": 539.93, "r²SCAN, half a hole": 540.5, "LAK, whole hole": 539.9}, {"member": "cell 2, site 94, O 99 (InZn2)", "note": "Its form leaves a lasting rearrangement of the film.", "r²SCAN, half a hole": 539.91, "LAK, whole hole": 539.29}, {"member": "cell 2, site 96, O 105 (In2Zn)", "note": "Its form lies over another that a wider search found at its site.", "r²SCAN, whole hole": 539.66, "r²SCAN, half a hole": 540.26, "LAK, whole hole": 539.68}, {"member": "cell 3, site 136, O 74 (InZn2)", "r²SCAN, whole hole": 539.4, "r²SCAN, half a hole": 540.0, "LAK, whole hole": 539.4}, {"member": "cell 3, site 138, O 151 (Zn3)", "r²SCAN, whole hole": 539.9, "r²SCAN, half a hole": 540.61, "LAK, whole hole": 539.84}, {"member": "cell 3, site 80, O 105 (Zn3)", "r²SCAN, half a hole": 540.28, "LAK, whole hole": 539.62}, {"member": "cell 3, site 97, O 120 (InZn2)", "note": "Its form lies over another that a wider search found at its site.", "r²SCAN, whole hole": 539.28, "r²SCAN, half a hole": 539.85, "LAK, whole hole": 539.28}, {"member": "cell 4, site 102, O 107 (InZn2)", "r²SCAN, whole hole": 539.17, "r²SCAN, half a hole": 539.83, "LAK, whole hole": 539.14}, {"member": "cell 4, site 141, O 89 (In2)", "r²SCAN, whole hole": 539.39, "r²SCAN, half a hole": 539.93, "LAK, whole hole": 539.44}, {"member": "cell 4, site 146, O 154 (InZn2)", "r²SCAN, whole hole": 539.11, "r²SCAN, half a hole": 539.74, "LAK, whole hole": 539.1}, {"member": "cell 4, site 88, O 132 (In2Zn)", "r²SCAN, whole hole": 539.25, "r²SCAN, half a hole": 539.82, "LAK, whole hole": 539.26}, {"member": "cell 5, site 111, O 111 (InZn2)", "note": "Its form leaves a lasting rearrangement of the film.", "r²SCAN, whole hole": 539.48, "r²SCAN, half a hole": 540.07, "LAK, whole hole": 539.51}, {"member": "cell 5, site 127, O 91 (InZn2)", "note": "Its form lies over another that a wider search found at its site.", "r²SCAN, whole hole": 539.26, "r²SCAN, half a hole": 539.92, "LAK, whole hole": 539.22}, {"member": "cell 5, site 74, O 139 (In2Zn)", "r²SCAN, whole hole": 539.68, "r²SCAN, half a hole": 540.33, "LAK, whole hole": 539.72}, {"member": "cell 6, site 117, O 110 (In2)", "r²SCAN, whole hole": 539.37, "r²SCAN, half a hole": 539.97, "LAK, whole hole": 539.41}, {"member": "cell 6, site 130, O 130 (Zn3)", "r²SCAN, whole hole": 539.72, "r²SCAN, half a hole": 540.36, "LAK, whole hole": 539.7}, {"member": "cell 6, site 135, O 78 (Zn3)", "r²SCAN, whole hole": 539.97, "r²SCAN, half a hole": 540.57}, {"member": "cell 6, site 146, O 93 (In3)", "note": "Its form leaves a lasting rearrangement of the film.", "r²SCAN, whole hole": 539.11, "r²SCAN, half a hole": 539.6, "LAK, whole hole": 539.08}, {"member": "cell 7, site 103, O 88 (InZn)", "note": "Its form leaves a lasting rearrangement of the film.", "r²SCAN, whole hole": 539.72, "r²SCAN, half a hole": 540.2, "LAK, whole hole": 539.73}, {"member": "cell 7, site 108, O 150 (Zn3)", "r²SCAN, whole hole": 539.71, "r²SCAN, half a hole": 540.36, "LAK, whole hole": 539.72}, {"member": "cell 7, site 140, O 79 (InZn2)", "note": "Its form leaves a lasting rearrangement of the film.", "r²SCAN, whole hole": 539.33, "r²SCAN, half a hole": 539.93, "LAK, whole hole": 539.28}]}, {"quantity": "the change from the perfect film in the edge of a hydroxyl's O at charge +1, in eV", "methods_and_checks": ["Plane-wave PAW DFT in VASP 6.6.1, with the potentials In_d, Ga_d_GW, Zn, O and H, at 450 eV, in a periodic amorphous cell of about 72 metal atoms, made self-consistent at the one k-point (¼, ¼, ¼). Each run begins with a rough one in PBEsol, which in a charged cell gives a BRMIX warning, as it starts from neutral atoms. Every run is a single point at a structure that r²SCAN relaxed in our DFT code, in a cell that a learned potential had quenched. A defect's structure is a minimum from a search about one site. It needn't be the lowest there, nor its charge the stable one. The cell has one defect for about 100 O, and a uniform background cancels any charge. Its O are matched to the perfect film's by the least movement, which also names any vacant site, and a distance from the defect is from the nearest of that site and its H. The O K edge is the absorption of X-rays by one O's 1s electron, in the dipole approximation, as the mean of three polarisations. The cell is made self-consistent, without spin, with a whole 1s electron or half of one taken from that O and from the cell, in the meta-GGA r²SCAN or LAK. With that density held, the empty levels are found at four special k-points. A line's energy is its level, plus the cost in total energy of the whole hole in the same functional, plus one constant for each method, which puts crystalline ZnO's highest peak at 537.6 eV, the median of seven published spectra, which span 1.1 eV. Lines are Gaussians, 1 eV wide at half height, and there are no vibrations or excitations of a second electron. Everything is for 528 to 548 eV. The edge is where the cross-section first reaches 0.25 Mb, the mean energy is weighted by it, and a peak is a maximum that stands out by 3% of the highest. An initial-state shift is the depth of r²SCAN's 1s level with no hole, less the mean in the perfect cell. For that, the levels of the half of the atoms that lie furthest from the defect are aligned with the perfect cell's. The O is the hydroxyl's, or at a vacancy the one within 4 Å whose level the vacancy changes most, up or down. It's compared with the O at the same site of the perfect film. A film's spectrum would be the mean over all its O. The initial-state shifts aren't corrected for the charged defect's periodic images or background. In, Ga and Zn count as bonded to O within 2.65, 2.35 and 2.5 Å, and to H within 2.45, 2.2 and 2.25, and H to O within 1.3. At three sites in r²SCAN with a whole hole, a 3×3×3 mesh in place of the four k-points changed the cross-section by 1% on average, and moved the edge and peaks by at most 0.1 eV, though a faint peak can come or go. No larger cell was tried, and no second code has repeated a spectrum. Six measured peaks of crystalline β-Ga₂O₃, In₂O₃ and Mg(OH)₂ were compared with our nearest ones. On the scale that we had fixed beforehand, from the highest peaks of ZnO and MgO, r²SCAN's with a whole hole were 1.0 eV off on average, or 30% of the peaks' spacing, which misses our bar of 15%. That matched different peaks of MgO, so after seeing the spectra we set the scale here on ZnO alone. On it the miss is 0.5 eV (15%) with a whole hole in either functional, which is no fresh test. Half a hole does as well on the oxides, but gives no separate first peak in the hydroxide. The heights weren't checked, and we found no measured spectrum of a film like these or of a defect."], "members": [{"r²SCAN, whole hole": 2.1, "r²SCAN, half a hole": 2.34, "LAK, whole hole": 2.2}, {"member": "cell 1, site 143, O 141 (In2)", "r²SCAN, whole hole": 2.12, "r²SCAN, half a hole": 2.43, "LAK, whole hole": 2.3}, {"member": "cell 1, site 154, O 154 (In2Zn)", "r²SCAN, whole hole": 1.11, "r²SCAN, half a hole": 1.69, "LAK, whole hole": 0.97}, {"member": "cell 1, site 98, O 74 (InZn3)", "note": "Its form lies over another that a wider search found at its site.", "r²SCAN, whole hole": 1.99, "r²SCAN, half a hole": 2.41, "LAK, whole hole": 2.04}, {"member": "cell 2, site 138, O 106 (Zn3)", "note": "Its form relaxes to another structure in HSE06.", "r²SCAN, whole hole": 1.25, "r²SCAN, half a hole": 1.5, "LAK, whole hole": 1.32}, {"member": "cell 2, site 94, O 99 (InZn2)", "note": "Its form leaves a lasting rearrangement of the film.", "r²SCAN, whole hole": 1.79, "r²SCAN, half a hole": 1.94}, {"member": "cell 2, site 96, O 105 (In2Zn)", "note": "Its form lies over another that a wider search found at its site.", "r²SCAN, whole hole": 1.51, "r²SCAN, half a hole": 1.57, "LAK, whole hole": 1.64}, {"member": "cell 3, site 136, O 74 (InZn2)", "r²SCAN, whole hole": 2.04, "r²SCAN, half a hole": 2.43, "LAK, whole hole": 2.11}, {"member": "cell 3, site 138, O 151 (Zn3)", "r²SCAN, whole hole": 1.6, "r²SCAN, half a hole": 2.23, "LAK, whole hole": 1.55}, {"member": "cell 3, site 80, O 105 (Zn3)", "r²SCAN, whole hole": 1.85, "r²SCAN, half a hole": 2.19, "LAK, whole hole": 1.95}, {"member": "cell 3, site 97, O 120 (InZn2)", "note": "Its form lies over another that a wider search found at its site.", "r²SCAN, whole hole": 1.7, "r²SCAN, half a hole": 2.02, "LAK, whole hole": 1.79}, {"member": "cell 4, site 102, O 107 (InZn2)", "r²SCAN, whole hole": 2.13, "r²SCAN, half a hole": 2.59, "LAK, whole hole": 2.17}, {"member": "cell 4, site 141, O 89 (In2)", "r²SCAN, whole hole": 1.7, "r²SCAN, half a hole": 1.74, "LAK, whole hole": 1.87}, {"member": "cell 4, site 146, O 154 (InZn2)", "r²SCAN, whole hole": 1.72, "LAK, whole hole": 1.83}, {"member": "cell 4, site 88, O 132 (In2Zn)", "r²SCAN, whole hole": 1.65, "r²SCAN, half a hole": 1.96, "LAK, whole hole": 1.78}, {"member": "cell 5, site 111, O 111 (InZn2)", "note": "Its form leaves a lasting rearrangement of the film.", "r²SCAN, whole hole": 1.54, "r²SCAN, half a hole": 1.73, "LAK, whole hole": 1.67}, {"member": "cell 5, site 127, O 91 (InZn2)", "note": "Its form lies over another that a wider search found at its site.", "r²SCAN, whole hole": 1.33, "r²SCAN, half a hole": 1.86}, {"member": "cell 5, site 74, O 139 (In2Zn)", "r²SCAN, whole hole": 2.1, "r²SCAN, half a hole": 2.17, "LAK, whole hole": 2.23}, {"member": "cell 6, site 117, O 110 (In2)", "r²SCAN, whole hole": 1.86, "r²SCAN, half a hole": 2.0, "LAK, whole hole": 2.01}, {"member": "cell 6, site 130, O 130 (Zn3)", "r²SCAN, whole hole": 2.14, "r²SCAN, half a hole": 2.25, "LAK, whole hole": 2.22}, {"member": "cell 6, site 135, O 78 (Zn3)", "r²SCAN, whole hole": 1.3, "r²SCAN, half a hole": 1.23, "LAK, whole hole": 1.39}, {"member": "cell 6, site 146, O 93 (In3)", "note": "Its form leaves a lasting rearrangement of the film.", "r²SCAN, whole hole": 2.2, "r²SCAN, half a hole": 2.32, "LAK, whole hole": 2.34}, {"member": "cell 7, site 103, O 88 (InZn)", "note": "Its form leaves a lasting rearrangement of the film.", "r²SCAN, whole hole": 1.11, "r²SCAN, half a hole": 1.13, "LAK, whole hole": 1.22}, {"member": "cell 7, site 108, O 150 (Zn3)", "r²SCAN, whole hole": 2.05, "r²SCAN, half a hole": 2.19, "LAK, whole hole": 2.15}, {"member": "cell 7, site 140, O 79 (InZn2)", "note": "Its form leaves a lasting rearrangement of the film.", "r²SCAN, whole hole": 1.79, "r²SCAN, half a hole": 2.13, "LAK, whole hole": 1.88}]}, {"quantity": "the change from the perfect film in the mean energy of a hydroxyl's O at charge +1, in eV", "methods_and_checks": ["Plane-wave PAW DFT in VASP 6.6.1, with the potentials In_d, Ga_d_GW, Zn, O and H, at 450 eV, in a periodic amorphous cell of about 72 metal atoms, made self-consistent at the one k-point (¼, ¼, ¼). Each run begins with a rough one in PBEsol, which in a charged cell gives a BRMIX warning, as it starts from neutral atoms. Every run is a single point at a structure that r²SCAN relaxed in our DFT code, in a cell that a learned potential had quenched. A defect's structure is a minimum from a search about one site. It needn't be the lowest there, nor its charge the stable one. The cell has one defect for about 100 O, and a uniform background cancels any charge. Its O are matched to the perfect film's by the least movement, which also names any vacant site, and a distance from the defect is from the nearest of that site and its H. The O K edge is the absorption of X-rays by one O's 1s electron, in the dipole approximation, as the mean of three polarisations. The cell is made self-consistent, without spin, with a whole 1s electron or half of one taken from that O and from the cell, in the meta-GGA r²SCAN or LAK. With that density held, the empty levels are found at four special k-points. A line's energy is its level, plus the cost in total energy of the whole hole in the same functional, plus one constant for each method, which puts crystalline ZnO's highest peak at 537.6 eV, the median of seven published spectra, which span 1.1 eV. Lines are Gaussians, 1 eV wide at half height, and there are no vibrations or excitations of a second electron. Everything is for 528 to 548 eV. The edge is where the cross-section first reaches 0.25 Mb, the mean energy is weighted by it, and a peak is a maximum that stands out by 3% of the highest. An initial-state shift is the depth of r²SCAN's 1s level with no hole, less the mean in the perfect cell. For that, the levels of the half of the atoms that lie furthest from the defect are aligned with the perfect cell's. The O is the hydroxyl's, or at a vacancy the one within 4 Å whose level the vacancy changes most, up or down. It's compared with the O at the same site of the perfect film. A film's spectrum would be the mean over all its O. The initial-state shifts aren't corrected for the charged defect's periodic images or background. In, Ga and Zn count as bonded to O within 2.65, 2.35 and 2.5 Å, and to H within 2.45, 2.2 and 2.25, and H to O within 1.3. At three sites in r²SCAN with a whole hole, a 3×3×3 mesh in place of the four k-points changed the cross-section by 1% on average, and moved the edge and peaks by at most 0.1 eV, though a faint peak can come or go. No larger cell was tried, and no second code has repeated a spectrum. Six measured peaks of crystalline β-Ga₂O₃, In₂O₃ and Mg(OH)₂ were compared with our nearest ones. On the scale that we had fixed beforehand, from the highest peaks of ZnO and MgO, r²SCAN's with a whole hole were 1.0 eV off on average, or 30% of the peaks' spacing, which misses our bar of 15%. That matched different peaks of MgO, so after seeing the spectra we set the scale here on ZnO alone. On it the miss is 0.5 eV (15%) with a whole hole in either functional, which is no fresh test. Half a hole does as well on the oxides, but gives no separate first peak in the hydroxide. The heights weren't checked, and we found no measured spectrum of a film like these or of a defect."], "members": [{"r²SCAN, whole hole": 1.06, "r²SCAN, half a hole": 1.59, "LAK, whole hole": 1.09}, {"member": "cell 1, site 143, O 141 (In2)", "r²SCAN, whole hole": 0.81, "LAK, whole hole": 0.83}, {"member": "cell 1, site 154, O 154 (In2Zn)", "r²SCAN, whole hole": 0.94, "r²SCAN, half a hole": 1.4, "LAK, whole hole": 0.9}, {"member": "cell 1, site 98, O 74 (InZn3)", "note": "Its form lies over another that a wider search found at its site.", "r²SCAN, whole hole": 0.79, "r²SCAN, half a hole": 1.28, "LAK, whole hole": 0.81}, {"member": "cell 2, site 138, O 106 (Zn3)", "note": "Its form relaxes to another structure in HSE06.", "r²SCAN, whole hole": 1.17, "r²SCAN, half a hole": 1.52, "LAK, whole hole": 1.22}, {"member": "cell 2, site 94, O 99 (InZn2)", "note": "Its form leaves a lasting rearrangement of the film.", "r²SCAN, whole hole": 1.25, "r²SCAN, half a hole": 1.67, "LAK, whole hole": 1.29}, {"member": "cell 2, site 96, O 105 (In2Zn)", "note": "Its form lies over another that a wider search found at its site.", "r²SCAN, whole hole": 1.08, "r²SCAN, half a hole": 1.47, "LAK, whole hole": 1.14}, {"member": "cell 3, site 136, O 74 (InZn2)", "r²SCAN, whole hole": 0.94, "r²SCAN, half a hole": 1.45, "LAK, whole hole": 0.96}, {"member": "cell 3, site 138, O 151 (Zn3)", "r²SCAN, whole hole": 0.75, "r²SCAN, half a hole": 1.23, "LAK, whole hole": 0.74}, {"member": "cell 3, site 80, O 105 (Zn3)", "r²SCAN, whole hole": 1.09, "r²SCAN, half a hole": 1.58, "LAK, whole hole": 1.16}, {"member": "cell 3, site 97, O 120 (InZn2)", "note": "Its form lies over another that a wider search found at its site.", "r²SCAN, whole hole": 1.03, "r²SCAN, half a hole": 1.58, "LAK, whole hole": 1.07}, {"member": "cell 4, site 102, O 107 (InZn2)", "r²SCAN, whole hole": 0.82, "r²SCAN, half a hole": 1.29, "LAK, whole hole": 0.84}, {"member": "cell 4, site 141, O 89 (In2)", "r²SCAN, whole hole": 0.88}, {"member": "cell 4, site 146, O 154 (InZn2)", "r²SCAN, whole hole": 1.0, "r²SCAN, half a hole": 1.42, "LAK, whole hole": 1.03}, {"member": "cell 4, site 88, O 132 (In2Zn)", "r²SCAN, whole hole": 0.87, "r²SCAN, half a hole": 1.3, "LAK, whole hole": 0.88}, {"member": "cell 5, site 111, O 111 (InZn2)", "note": "Its form leaves a lasting rearrangement of the film.", "r²SCAN, whole hole": 1.15, "r²SCAN, half a hole": 1.58, "LAK, whole hole": 1.21}, {"member": "cell 5, site 127, O 91 (InZn2)", "note": "Its form lies over another that a wider search found at its site.", "r²SCAN, whole hole": 0.82, "r²SCAN, half a hole": 1.24, "LAK, whole hole": 0.82}, {"member": "cell 5, site 74, O 139 (In2Zn)", "r²SCAN, whole hole": 0.98, "r²SCAN, half a hole": 1.45, "LAK, whole hole": 1.03}, {"member": "cell 6, site 117, O 110 (In2)", "r²SCAN, whole hole": 0.98, "r²SCAN, half a hole": 1.48, "LAK, whole hole": 1.02}, {"member": "cell 6, site 130, O 130 (Zn3)", "r²SCAN, whole hole": 1.21, "r²SCAN, half a hole": 1.7, "LAK, whole hole": 1.29}, {"member": "cell 6, site 135, O 78 (Zn3)", "r²SCAN, whole hole": 1.12, "r²SCAN, half a hole": 1.48, "LAK, whole hole": 1.2}, {"member": "cell 6, site 146, O 93 (In3)", "note": "Its form leaves a lasting rearrangement of the film.", "r²SCAN, whole hole": 0.76, "r²SCAN, half a hole": 1.27, "LAK, whole hole": 0.76}, {"member": "cell 7, site 103, O 88 (InZn)", "note": "Its form leaves a lasting rearrangement of the film.", "r²SCAN, whole hole": 0.76, "r²SCAN, half a hole": 1.11, "LAK, whole hole": 0.79}, {"member": "cell 7, site 108, O 150 (Zn3)", "r²SCAN, whole hole": 1.11, "r²SCAN, half a hole": 1.63, "LAK, whole hole": 1.16}, {"member": "cell 7, site 140, O 79 (InZn2)", "note": "Its form leaves a lasting rearrangement of the film.", "r²SCAN, whole hole": 0.61, "r²SCAN, half a hole": 1.16, "LAK, whole hole": 0.63}]}]}